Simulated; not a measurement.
{"formula": "RbF", "space_group": "Fm-3m", "property": "the optical frequencies, with the atoms that move in each", "method": {"name": "lattice dynamics at Γ, starting from the crystal as relaxed in revTPSS", "program": "VASP 6.6.1", "run_in": "revTPSS", "as_run": ["VASP calculated the vibrations at Γ from displacements in revTPSS, for the relaxed crystal."], "in_general": "The harmonic frequencies at the zone centre of the primitive cell are calculated in the ground state's own method and magnetic order, for a metal or an insulator. They leave out the longitudinal shift, anharmonicity and the rest of the zone, so they can't show that a crystal is stable. Against 15 or more crystals' measurements, r²SCAN's and HSE06's highest frequency was typically 2 or 3% off, more if soft. Our DFT code gives the force constants, or VASP the forces on displaced atoms, from which our own scripts take them. The scripts impose the crystal's symmetry and the acoustic sum rule, and find the modes."}, "notes": ["VASP calculated the vibrations at Γ from displacements in revTPSS, for the relaxed crystal."], "structure": {"cell": {"a": 5.705}, "sites": [["Rb", "4a", 0, 0, 0], ["F", "4b", 0.5, 0.5, 0.5]], "relaxed_in": "revTPSS", "starting_structure": "a measured one from the Crystallography Open Database"}, "values": {"lowest_optical_vibration_at_Γ_in_cm⁻¹": 135, "highest_vibration_at_Γ_without_the_longitudinal_shift_in_cm⁻¹": 135}, "notes_on_the_results": {"notes": ["Optical vibrations at Γ in cm⁻¹: 135 (×3). Its kinetic energy is 82% F and 18% Rb. In a polar crystal these are the transverse frequencies.", "Each element's frequency in cm⁻¹, if one of its atoms moved in every primitive cell, all in step, with the other atoms held, as a root mean square over sites and directions: Rb 58 and F 122. The root mean square of all the frequencies at Γ, with the three acoustic ones as zero, is 96 cm⁻¹."]}, "run_times": {"this_calculation": ["VASP, revTPSS forces in one displaced cell for Γ phonons, 2 runs (2 atoms, 6×6×6 k-mesh): 20 to 21 s each on 16 vCPUs."]}}